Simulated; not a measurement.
{"formula": "Ti2In5", "space_group": "P4/mbm", "property": "dilute substitutional solute", "of": {"solute": "Si"}, "method": {"name": "r²SCAN supercell, relaxed in a fixed cell and corrected for its strain", "program": "dft", "known_error": "In pure non-magnetic metals, plain r²SCAN missed 22 measured heats of solution by 0.13 eV on average and up to 0.5, 32 changes of volume by 0.6 Å³ and up to 3.8, with transition metals' the worst, and 18 bindings with a vacancy by 0.07 eV and up to 0.2, and all three heats at saturation were 0.3 to 0.7 eV too high; no compound was checked; no magnet was checked in this functional."}, "notes": ["One atom of Si took the place of one of In or Ti in an antiferromagnetic supercell of 56 atoms that repeats every 11.7 Å, and the atoms were relaxed in the fixed cell. Each of three unlike sites was calculated.", "An element's sites are numbered in the order in which the structure lists them.", "The remaining notes are on the crystal's structure and ground state.", "r²SCAN can give a metal moments that are too large, or that the real one lacks, and can choose the wrong order."], "values": {"replaces": "In", "site": ["In", "2c", 0, 0.5, 0.5], "heat_of_solution_from_its_element_eV": -0.06, "chemical_potential_of_the_replaced_atom_for_that_heat_from_its_element_eV": -0.24, "heat_of_solution_at_saturation_eV": 0.92, "change_of_volume_Å3_per_solute_atom": -11.4}, "structure": {"cell": {"a": 10.025, "c": 3.004}, "sites": [["Ti", "4g", 0.1796, 0.6796, 0], ["In", "2c", 0, 0.5, 0.5], ["In", "8j", 0.0641, 0.207, 0.5]], "relaxed_in": "r²SCAN", "starting_structure": "a measured one from the Crystallography Open Database"}, "ground_state": {"method": "r²SCAN", "program": "dft", "energy_above_hull_meV_per_atom": 0, "magnetic_order": "antiferromagnetic"}, "notes_on_the_results": {"notes": ["Its heat of solution on In1 is −0.06 eV, counted from Si (space group Fd-3m), so dissolving it gives off heat. That is for the growth of the host that favours the solute most, with a chemical potential, counted from the element at 0 K, of −0.24 eV for In, in equilibrium with solid TiIn from the Materials Project. The heat would be 0.33 eV on In2 and 1.08 eV on Ti, in the growth that favours each. So those differences needn't be site preferences. The Si prefers the site of In1 to that of Ti by 1.72 eV where the host is grown poorest in In, and the site of In1 to that of Ti by 0.90 eV where it is poorest in Ti. At saturation the heat on In1 is 0.92 eV, with chemical potentials, counted from the elements at 0 K, of −0.74 eV for Si and 0.00 eV for In, in equilibrium with elemental In and solid Ti₅Si₄ from the Materials Project. The higher the heat at saturation, the less dissolves.", "With the Si on In1, relaxing moves the nearest atoms: 4 Ti by 0.13 Å inwards; 6 In by 0.06 Å inwards on average. The Si stays on the site, and as nearest neighbours has 4 Ti at 2.83 Å and 6 In at 2.94 to 2.96 Å. By the cell's stress and the host's bulk modulus, each atom of Si would shrink the crystal by 11.4 Å³, or 53% of a mean atom's volume. For the fixed cell's strain, 0.02 eV has been taken off its energy there. The Si itself has next to no moment. The cell has a net moment of 1.46 μB.", "On In2 the Si would change the volume by −10.1 Å³, and has 4 Ti at 2.83 to 2.97 Å and 6 In at 2.86 to 3.14 Å. On Ti it would change the volume by +2.3 Å³, and has 2 Ti at 2.68 Å and 10 In at 3.01 to 3.15 Å.", "No site between the atoms was calculated. Each cell was relaxed again after the Si had been pushed 0.3 Å off its place, so that no symmetry could hold it. That lowered the cell's energy by 0.03 eV for the lone Si on In2, and the results above are for that form. A lower form may still have been missed. Zero-point motion and the entropy of vibrations are left out."]}, "run_times": {"this_property": ["Choice of a supercell: 3 s on 16 vCPUs (AMD EPYC).", "r²SCAN single point, 7 runs (spin-polarised): from 31 s (14 atoms, 500 k-points) to 12 min (56 atoms, 5×5×5 k-mesh) on 16 vCPUs, summing to 32 min.", "r²SCAN relaxation in a fixed cell, 10 runs (56 atoms, 3×3×3 k-mesh, spin-polarised): from 78 s (3 steps) to 17 min (7 steps) on 16 vCPUs (AMD EPYC), summing to 49 min.", "Together these used 22 vCPU-hours.", "Its runs, timed or not, include those on the perfect crystal, but not any shared ones behind its elements' energies and its competing phases."]}}